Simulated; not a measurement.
{"formula": "C13H13F2IN2", "space_group": "P-1", "property": "effective masses", "method": {"name": "r²SCAN+rVV10 without spin–orbit coupling or phonons, as the bare bands' conductivity masses, averaged over each edge's carriers at 300 K", "program": "The DFT code and BoltzTraP2 26.3.1"}, "notes": ["A carrier's mass is the harmonic mean over directions.", "The distance to the next band is the least at one k-point, among the states within 0.1 eV of the edge.", "A density-of-states mass gives the effective density of states at 300 K, and can lie under the conductivity mass where a band isn't parabolic.", "Values are capped at 50 mₑ. A heavier mass is only rough, and the interpolation's noise can make it far too light.", "Coordinates of k are in the reciprocal axes of the conventional cell.", "The remaining notes are on the crystal's structure and ground state.", "In a crystal of molecules, the gap in r²SCAN+rVV10 was typically 35 to 45% narrower than by G₀W₀ in our tests."], "values": {"electron_mass_mₑ": 4.7, "electron_masses_by_direction_mₑ": {"at 2° from [01−1]": 1.7, "at 9° from [011]": 25, "at 5° from a": "over 50"}, "electron_density_of_states_mass_mₑ": 7.1, "effective_density_of_conduction_states_at_300_K_per_cm3": 4.8e+20, "conduction_bottom_at": "zone-boundary point k = (0.5, 0.5, 0.5)", "distance_to_the_next_conduction_band_eV": 0.12, "hole_mass_mₑ": 20, "hole_masses_by_direction_mₑ": {"at 21° from [11−1]": 13, "at 5° from [1−11]": 15, "at 11° from [011]": "over 50"}, "hole_density_of_states_mass_mₑ": 11, "effective_density_of_valence_states_at_300_K_per_cm3": 8.9e+20, "valence_top_at": "zone-boundary point k = (0.5, 0, 0)", "distance_to_the_next_valence_band_eV": 0.08}, "structure": {"cell": {"a": 7.312, "b": 9.146, "c": 9.838, "alpha": 75.06, "beta": 84.65, "gamma": 80.3}, "sites": [["C", "2i", 0.0041, 0.3747, 0.1948], ["C", "2i", 0.0384, 0.6834, 0.4083], ["C", "2i", 0.032, 0.201, 0.8768], ["C", "2i", 0.0456, 0.1025, 0.2878], ["C", "2i", 0.0743, 0.7562, 0.7306], ["C", "2i", 0.1406, 0.278, 0.6372], ["C", "2i", 0.151, 0.7612, 0.1636], ["C", "2i", 0.1815, 0.7054, 0.3062], ["C", "2i", 0.18, 0.2197, 0.7774], ["C", "2i", 0.188, 0.3581, 0.1466], ["C", "2i", 0.2279, 0.1001, 0.2362], ["C", "2i", 0.3304, 0.8843, 0.6085], ["C", "2i", 0.3729, 0.5999, 0.7054], ["H", "2i", -0.0029, -0.0041, 0.3409], ["H", "2i", 0.0651, 0.6391, 0.5187], ["H", "2i", 0.0599, 0.156, 0.9874], ["H", "2i", 0.0768, 0.5121, 0.826], ["H", "2i", 0.2482, 0.4584, 0.0881], ["H", "2i", 0.2449, 0.9546, 0.5231], ["H", "2i", 0.3207, -0.0083, 0.2508], ["H", "2i", 0.3225, 0.1911, 0.8085], ["H", "2i", 0.3243, 0.5195, 0.6568], ["H", "2i", 0.3416, 0.9533, 0.6826], ["H", "2i", 0.3818, 0.548, 0.8185], ["H", "2i", 0.4683, 0.8517, 0.5642], ["H", "2i", 0.5114, 0.617, 0.661], ["N", "2i", 0.2525, 0.7465, 0.678], ["N", "2i", 0.3022, 0.2242, 0.1662], ["I", "2i", 0.3788, 0.7814, 0.0148], ["F", "2i", 0.2822, 0.2982, 0.5392], ["F", "2i", 0.3562, 0.6724, 0.3498]], "relaxed_in": "r²SCAN+rVV10", "starting_structure": "a measured one from the Crystallography Open Database"}, "ground_state": {"method": "r²SCAN+rVV10", "program": "dft", "energy_above_hull_meV_per_atom": 290, "magnetic_order": "none"}, "notes_on_the_results": {"notes": ["Electrons, whose edge lies at the zone-boundary point k = (0.5, 0.5, 0.5): 1.69 mₑ at 2° from [01−1], 24.7 at 9° from [011] and 200 at 5° from a, with a harmonic mean of 4.71. Their density-of-states mass, with all bands and valleys, is 7.13 mₑ. At the edge's own wavevector, the next band lies 0.39 eV higher. Among the states within 0.1 eV of the edge, that vertical distance falls to about 0.12 eV.", "Holes, whose edge lies at the zone-boundary point k = (0.5, 0, 0): 13.0 mₑ at 21° from [11−1], 15.3 at 5° from [1−11] and 110 at 11° from [011], with a harmonic mean of 19.8. Their density-of-states mass, with all bands and valleys, is 10.8 mₑ. At the edge's own wavevector, the next band lies 0.22 eV lower. Among the states within 0.1 eV of the edge, that vertical distance falls to about 0.08 eV.", "The remaining notes are on the crystal's structure and ground state.", "Its volume ends 6% smaller than in the measured structure from which it began. The calculation leaves out thermal and zero-point expansion."], "on_the_method": {"known_error": "We have no test on crystals of molecules or on bands as narrow as its electrons' and holes', whose masses depend strongly on the functional, and whose real carriers often hop as small polarons."}}, "run_times": {"this_property": ["r²SCAN+rVV10 single point with band energies, 5 runs (62 atoms, 18 k-points): from 34 s (bands at 46 k-points) to 2.3 min (bands at 320 k-points) on 16 vCPUs (Intel Xeon), summing to 6.8 min.", "BoltzTraP2, band interpolation and Boltzmann transport (62 atoms, 7 bands, 573 irreducible k-points): 5 s on 4 vCPUs (AMD EPYC).", "Together these used 1.8 vCPU-hours."]}}